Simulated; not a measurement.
{"title": "First ligand exchange, on hydroxylated bixbyite In₂O₃(111), with 3.4 bridging OH per nm²: Ta(NMe₂)₅ binds at O–H and loses NMe₂ as HNMe₂", "sort": "first ligand exchange", "process": "Steps of this sort occur in a precursor's half-cycle of atomic layer deposition. These molecules and this surface are one of many combinations that were calculated for comparison, and need not be a working process.", "equation": "O–H* + Ta(NMe₂)₅ → O–Ta(NMe₂)₄* + HNMe₂", "notation": "A star marks what is bound to the surface. NMe₂ is dimethylamido.", "surface": "hydroxylated bixbyite In₂O₃(111), with 3.4 bridging OH per nm²", "molecules": ["Ta(NMe₂)₅, pentakis(dimethylamido)tantalum (PDMAT)", "HNMe₂, dimethylamine"], "series": [{"series": "on several surfaces: Ta(NMe₂)₅ binds at X–H and loses NMe₂ as HNMe₂", "what_changes": "the surface", "here": "hydroxylated bixbyite In₂O₃(111), with 3.4 bridging OH per nm²"}], "method": {"slab": "The slab was cut from the bulk crystal, with 3 trilayers, of which the lowest is held. Water was split on it, at places that were sought with the learned potential PET-MAD and ranked in r²SCAN+rVV10. Its back has the same ending, which is held too. The cell has r²SCAN+rVV10's own lattice constants. For this record DFT relaxed all but the 49 held atoms of the slab's 138 (In₄₈H₁₂O₇₈), in a periodic cell of 14.32 by 14.32 Å at 120° (1.78 nm²) that is 30 Å high.", "dft": "Plane-wave PAW DFT in our DFT code, with a cutoff of 540 eV (around which the plane waves fade out), the Γ point alone, Gaussian smearing of 0.01 eV and a dipole correction. Each gas is one molecule in a box, at the same cutoff. Structures were converged on r²SCAN+rVV10's own forces, to 0.03 eV/Å unless a doubt says otherwise, by our optimiser, in which a learned potential only chooses the next point. Each energy is then a single point with a search for lower electronic states, magnetic ones included. The values in HSE06-D3(BJ), rev-vdW-DF2 and RPBE are such single points on r²SCAN+rVV10's structures, and not those methods' own minima or saddles. RPBE has no dispersion term, so can put a state that dispersion binds, as it does a large adsorbed molecule, far too high.", "search": "Paths were searched with the potential PET-MAD (PET-MAD-S 1.6, learned from r²SCAN without spin), with D3(BJ) added. From 28 choices of reacting atoms it relaxed 224 poses with the bonds half made, tried to climb from 32 of them to saddles, and drove the bonds from 20 other starts, and found 46 paths, repeats included. The choices were of these sorts: at an OH bonded to two In, with that group's own hydrogen; at an OH bonded to three In, with that group's own hydrogen; at an OH bonded to three In, with the proton of a neighbour, an OH bonded to three In; at an OH bonded to three In, with the proton of a neighbour, an OH bonded to two In; at an OH bonded to two In, with the proton of a neighbour, an OH bonded to three In; at an O atom bonded to three In, with the proton of a neighbour, an OH bonded to two In; at an OH bonded to two In, with that group's own hydrogen, from a start that also touches an O atom bonded to four In; at an OH bonded to three In, with that group's own hydrogen, from a start that also touches an OH bonded to three In; and 2 more. A second learned potential made 185 further searches for saddles and relaxed 200 poses of the adsorbed gas. 8 of the lowest paths were then tried in DFT. The record gives one that runs downhill from the gas if there is one, and otherwise the lowest, preferring those without side reactions. Each saddle has a negative curvature in DFT, and was followed down on both sides. A lower path, or another reaction altogether, may exist. Any barrier between the gas and the path's start wasn't searched for in DFT.", "zero_point_terms": "They are harmonic, from the vibrations of 18 atoms at and around the reacting bonds, with all the others held. Each is for r²SCAN+rVV10's own states, and needn't suit a method whose value is between others. None is given for a value whose free molecule isn't wholly among those atoms.", "warnings": "The optimiser's points go through the program's interface for dynamics, which can warn of a trajectory's energy whenever the search jumps to an unrelated structure. A real change of electronic state at a given structure shows against its single point, and is then listed as a doubt."}, "known_errors": ["This sort of step missed our check against measurements. Against 4 measured apparent activation energies, of silanes with silica's OH and of water with Al–CH₃, with zero-point terms added, r²SCAN+rVV10 was off by 0.27 eV on average (31% of their mean size), and too low in 2. On the same structures the error was 0.26 eV (30%) in HSE06-D3(BJ), 0.28 eV (33%) in rev-vdW-DF2, 0.48 eV (56%) in RPBE. Of 5 differences over 0.3 eV between those cases, r²SCAN+rVV10 had the right sign in 3, and was off by 0.45 eV (55%) on average. One reference was measured in supercritical CO₂, and one is our slope through two measured rates. No barrier of a metal precursor, or on a nitride, was checked. As a rough test of energies, one molecule's ligand exchanges in r²SCAN+rVV10 released this share of a whole cycle's measured heat, which includes the film's condensation: 72% for Al₂O₃.", "In 97 random steps of this kind, searched with one potential, a second search with twice the tries found a path more than 0.1 eV lower, or one with no barrier, in 16, where barriers averaged 0.9 eV. Three slower ones hadn't ended, and neither search can find a mechanism that wasn't among its routes.", "On our structures, mostly of non-metals, VASP's single points repeated 133 of r²SCAN+rVV10's barriers to 0.008 eV on average (1% of their mean size), and 159 reaction energies to 0.012 eV (1%). A finer k-mesh moved such values by under 0.01 eV on average (under 1%), and by 0.17 eV at most.", "Energies are electronic ones, extrapolated to no smearing, with no zero-point, thermal or entropy terms and no spin–orbit coupling. They hold for this slab and coverage, and the slab's size wasn't varied for this case."], "doubts": ["Some of these results are doubtful; see the notes after them."], "reacting_bonds": {"site_and_mechanism": "at an OH bonded to two In, with that group's own hydrogen", "bonds_to_form": ["H138–N141", "Ta139–O130"], "bonds_to_break": ["O130–H138"], "bonds_free_to_break_or_stay": ["Ta139–N141"]}, "outcome": "One saddle was found on the path. The path's largest rise is from the path's end to the products apart.", "values": [{"quantity": "barrier", "definition": "The energy of the saddle less that of the path's start.", "eV": {"r²SCAN+rVV10": 0.17, "HSE06-D3(BJ)": 0.16, "rev-vdW-DF2": 0.21, "RPBE": 0.35}, "agreement": "The slab's 3 methods with dispersion span 0.05 eV, or 29% of r²SCAN+rVV10's value.", "zero_point_term_to_add_eV": {"r²SCAN+rVV10": -0.07}}, {"quantity": "saddle's energy from the gas", "definition": "The energy of the saddle less that of the reactants apart. It's negative where the saddle lies below the gas's level.", "eV": {"r²SCAN+rVV10": -1.24, "HSE06-D3(BJ)": -1.37, "rev-vdW-DF2": -0.93, "RPBE": 1.24}, "agreement": "The slab's 3 methods with dispersion agree on the sign, and span 0.44 eV, or 35% of r²SCAN+rVV10's value. RPBE, without dispersion, has the opposite sign to r²SCAN+rVV10."}, {"quantity": "reverse barrier", "definition": "The energy of the saddle less that of the path's end.", "eV": {"HSE06-D3(BJ)": 0.88, "rev-vdW-DF2": 0.82, "RPBE": 0.9}, "zero_point_term_to_add_eV": {"r²SCAN+rVV10": -0.16}}, {"quantity": "largest rise", "definition": "Each method's own largest rise from one state to a later one, between the reactants and the products, among the states that it calculated. In r²SCAN+rVV10 it's from the path's end to the products apart.", "eV": {"HSE06-D3(BJ)": 0.58, "rev-vdW-DF2": 0.56, "RPBE": 1.24}, "zero_point_term_to_add_eV": {"r²SCAN+rVV10": -0.09}}, {"quantity": "adsorption energy", "definition": "The energy of the path's start less that of the reactants apart. It's negative where the gas binds. The value includes a change of the surface's own, in which In109–O130 parted. Only places near the reacting sites were searched.", "eV": {"r²SCAN+rVV10": -1.42, "HSE06-D3(BJ)": -1.54, "rev-vdW-DF2": -1.14, "RPBE": 0.89}, "agreement": "The slab's 3 methods with dispersion agree on the sign, and span 0.40 eV, or 28% of r²SCAN+rVV10's value. RPBE, without dispersion, has the opposite sign to r²SCAN+rVV10."}, {"quantity": "reaction energy", "definition": "The energy of the products apart less that of the reactants apart. It's negative where the step releases energy. The surface after was relaxed from this path's end, and may not be in its lowest form.", "eV": {"r²SCAN+rVV10": -1.46, "HSE06-D3(BJ)": -1.68, "rev-vdW-DF2": -1.19, "RPBE": -0.02}, "agreement": "The slab's 3 methods with dispersion agree on the sign, and span 0.49 eV, or 34% of r²SCAN+rVV10's value."}, {"quantity": "reaction energy to the lowest product found", "definition": "The same equation's energy, to the lowest product of a separate search over sites and conformers, which a learned potential proposed and DFT relaxed. No path to that product was calculated. This case's series take this value. Its route or site, before it relaxed: at an OH bonded to two In, with the proton of a neighbour, an OH bonded to three In. In it O128 is bonded to H138, In108, In115 and In105; O130 is bonded to Ta139 and In115; H138 is bonded to O128; Ta139 is bonded to O130, N177, N168, N150 and N159.", "eV": {"r²SCAN+rVV10": -1.97, "HSE06-D3(BJ)": -2.18, "rev-vdW-DF2": -1.59, "RPBE": -0.14}, "agreement": "The slab's 3 methods with dispersion agree on the sign, and span 0.59 eV, or 30% of r²SCAN+rVV10's value. RPBE, without dispersion, has the same sign as r²SCAN+rVV10."}, {"quantity": "reaction energy before anything leaves", "definition": "The energy of the path's end less that of the reactants apart.", "eV": {"HSE06-D3(BJ)": -2.26, "rev-vdW-DF2": -1.75, "RPBE": 0.34}}, {"quantity": "desorption energy of what leaves", "definition": "The energy of the products apart less that of the path's end. It includes the surface's relaxation afterwards, and no barrier to it was searched for.", "eV": {"HSE06-D3(BJ)": 0.58, "rev-vdW-DF2": 0.56, "RPBE": -0.36}, "zero_point_term_to_add_eV": {"r²SCAN+rVV10": -0.09}}], "rate_constants": {"about": "log₁₀ of rates in s⁻¹ over one saddle at one site, by harmonic transition-state theory. Each takes its method's energies, and r²SCAN+rVV10's quantum vibrations of the atoms that the zero-point terms cover, with those under 50 cm⁻¹ raised to that. The spread is that of the methods with dispersion. It isn't the whole error, since tunnelling, other paths, anharmonic motion and the other atoms' entropy are left out. None is given where a barrier is too low for the theory, or from a molecule that the method binds by under 3kT. They haven't been checked against measurements, and aren't rates of growth or etching.", "tables": [{"of": "From the path's start over the saddle. The molecule can desorb instead, so this doesn't rank gases by how readily they react. Another stretch of the step rises by more than this barrier, so the whole step can be slower.", "rates": [{"celsius": 100, "log10_per_second": {"r²SCAN+rVV10": 11.0, "HSE06-D3(BJ)": 11.1, "rev-vdW-DF2": 10.5, "RPBE": null}, "spread_in_decades": 0.6}, {"celsius": 200, "log10_per_second": {"r²SCAN+rVV10": 11.3, "HSE06-D3(BJ)": 11.4, "rev-vdW-DF2": 10.9, "RPBE": null}, "spread_in_decades": 0.5}, {"celsius": 300, "log10_per_second": {"r²SCAN+rVV10": 11.4, "HSE06-D3(BJ)": 11.5, "rev-vdW-DF2": 11.1, "RPBE": null}, "spread_in_decades": 0.4}, {"celsius": 400, "log10_per_second": {"r²SCAN+rVV10": 11.6, "HSE06-D3(BJ)": 11.6, "rev-vdW-DF2": 11.3, "RPBE": null}, "spread_in_decades": 0.3}]}, {"of": "Backwards from the path's end over the saddle. The molecule can desorb instead, so this doesn't rank gases by how readily they react.", "rates": [{"celsius": 100, "log10_per_second": {"r²SCAN+rVV10": 2.9, "HSE06-D3(BJ)": 2.6, "rev-vdW-DF2": 3.4, "RPBE": null}, "spread_in_decades": 0.8}, {"celsius": 200, "log10_per_second": {"r²SCAN+rVV10": 4.9, "HSE06-D3(BJ)": 4.7, "rev-vdW-DF2": 5.3, "RPBE": null}, "spread_in_decades": 0.6}, {"celsius": 300, "log10_per_second": {"r²SCAN+rVV10": 6.2, "HSE06-D3(BJ)": 6.0, "rev-vdW-DF2": 6.6, "RPBE": null}, "spread_in_decades": 0.6}, {"celsius": 400, "log10_per_second": {"r²SCAN+rVV10": 7.2, "HSE06-D3(BJ)": 7.0, "rev-vdW-DF2": 7.5, "RPBE": null}, "spread_in_decades": 0.5}]}]}, "states": {"about": "All of these are r²SCAN+rVV10's, unless a key names another method. An atom's number is its place in the cell, and a bonded neighbour is any atom within about 1.3 times the sum of the covalent radii, which at a saddle can be a mere contact. Energies count from the surface before the step, with any arriving gas far away. An imaginary wavenumber is from DFT's curvature along a direction that the optimiser's model gave, so its size is a lower limit. Stiff vibrations are the harmonic ones above 1300 cm⁻¹, of the atoms around the reacting bonds alone. A slab's gap and edges are those of the whole thin slab at its k-points, surface states and underside included, so they aren't the material's own. Where a molecule has no bound empty level, its LUMO is a state of its box. The dipole is the whole cell's, and is positive where its positive end is on top.", "in_order": [{"state": "the surface before the step", "is": "a minimum", "lengths_Å": {"O130–H138": 0.96}, "stiff_vibrations_per_cm": [3832], "bonded_neighbours_Å": {"O130": "H138 0.96, In115 2.25, In109 2.29", "H138": "O130 0.96"}, "bader_charges_e": {"O130": -1.25, "H138": 0.55}, "gap_eV": {"r²SCAN+rVV10": 1.77, "HSE06-D3(BJ)": 2.74}, "band_edges_from_the_vacuum_eV": {"r²SCAN+rVV10": {"highest_filled": -5.77, "lowest_empty": -4.0}, "HSE06-D3(BJ)": {"highest_filled": -6.43, "lowest_empty": -3.69}}, "dipole_e_Å": 0.02}, {"state": "the arriving gas", "is": "a molecule of TaC₁₀H₃₀N₅", "lengths_Å": {"Ta139–N141": 2.03}, "bonded_neighbours_Å": {"Ta139": "N168 1.98, N177 2.03, N141 2.03, N150 2.04, N159 2.04", "N141": "C142 1.44, C140 1.45, Ta139 2.03"}, "bader_charges_e": {"Ta139": 2.64, "N141": -1.22}, "homo_lumo_gap_eV": {"r²SCAN+rVV10": 3.62, "HSE06-D3(BJ)": 4.46}}, {"state": "the path's start", "is": "a minimum", "energy_eV": -1.42, "lengths_Å": {"H138–N141": 2.54, "Ta139–O130": 2.21, "O130–H138": 0.97, "Ta139–N141": 2.07}, "bonded_neighbours_Å": {"O130": "H138 0.97, In115 2.16, Ta139 2.21", "H138": "O130 0.97", "Ta139": "N168 2.01, N159 2.05, N141 2.07, N150 2.09, N177 2.12, O130 2.21", "N141": "C142 1.45, C140 1.45, Ta139 2.07"}, "bader_charges_e": {"O130": -1.25, "H138": 0.56, "Ta139": 2.76, "N141": -1.19, "sum over the atoms from the gas": 0.11}, "gap_eV": {"r²SCAN+rVV10": 0.19, "HSE06-D3(BJ)": 0.63}, "dipole_e_Å": -0.24, "other_bonds_since_the_reactants": "In109–O130 parted"}, {"state": "the saddle", "is": "a saddle", "energy_eV": -1.24, "lengths_Å": {"H138–N141": 1.48, "Ta139–O130": 2.08, "O130–H138": 1.09, "Ta139–N141": 2.31}, "angles_deg": {"O130–H138–N141": 142, "Ta139–N141–H138": 68, "H138–O130–Ta139": 83, "N141–Ta139–O130": 67}, "imaginary_wavenumber_per_cm": 403, "bonded_neighbours_Å": {"O130": "H138 1.09, Ta139 2.08, In115 2.12", "H138": "O130 1.09, Ta139 2.23", "Ta139": "N168 2.01, N159 2.05, N177 2.06, N150 2.08, N141 2.31, O130 2.08, H138 2.23", "N141": "C140 1.46, C142 1.46, Ta139 2.31"}, "bader_charges_e": {"O130": -1.3, "H138": 0.56, "Ta139": 2.76, "N141": -1.21}, "gap_eV": {"r²SCAN+rVV10": 0.13, "HSE06-D3(BJ)": 0.71}, "dipole_e_Å": -0.16, "other_bonds_since_the_reactants": "In109–O130 parted"}, {"state": "the path's end", "is": "a minimum", "lengths_Å": {"H138–N141": 1.02, "Ta139–O130": 1.9, "O130–H138": 2.02, "Ta139–N141": 2.55}, "bonded_neighbours_Å": {"O130": "Ta139 1.90, In115 2.08", "H138": "N141 1.02", "Ta139": "O130 1.90, N177 2.05, N168 2.06, N159 2.06, N150 2.09, N141 2.55", "N141": "H138 1.02, C142 1.47, C140 1.47, Ta139 2.55"}, "bader_charges_e": {"O130": -1.25, "H138": 0.38, "Ta139": 2.76, "N141": -1.09}, "gap_eV": {"r²SCAN+rVV10": 0.1, "HSE06-D3(BJ)": 0.79}, "dipole_e_Å": -0.27, "other_bonds_since_the_reactants": "In109–O130 parted"}, {"state": "the surface after the step", "is": "a minimum", "lengths_Å": {"Ta139–O130": 1.88}, "bonded_neighbours_Å": {"O130": "Ta139 1.88, In115 2.33, In109 2.45", "Ta139": "O130 1.88, N168 2.00, N177 2.03, N150 2.07, N159 2.08"}, "bader_charges_e": {"O130": -1.25, "Ta139": 2.71}, "gap_eV": {"r²SCAN+rVV10": 0.36, "HSE06-D3(BJ)": 1.2}, "band_edges_from_the_vacuum_eV": {"r²SCAN+rVV10": {"highest_filled": -4.39, "lowest_empty": -4.03}, "HSE06-D3(BJ)": {"highest_filled": -4.97, "lowest_empty": -3.77}}, "dipole_e_Å": -0.03}, {"state": "the leaving gas", "is": "a molecule of C₂H₇N", "lengths_Å": {"H138–N141": 1.01}, "bonded_neighbours_Å": {"H138": "N141 1.01", "N141": "H138 1.01, C140 1.45, C142 1.45"}, "bader_charges_e": {"H138": 0.34, "N141": -1.03}, "homo_lumo_gap_eV": {"r²SCAN+rVV10": 5.15, "HSE06-D3(BJ)": 5.61}}]}, "structures": {"about": "Positions in Å of the reacting groups and the atoms that hold them, with the vacuum along +z. The slab is periodic in its plane, so two bonded atoms may be printed a cell apart. The minima and saddles are r²SCAN+rVV10's.", "the path's start": "In115 3.80 12.60 14.44; O130 3.04 12.34 16.44; H138 2.62 13.21 16.56; Ta139 3.26 11.74 18.56; C140 0.18 12.06 18.98; N141 1.45 12.73 18.75; C142 1.20 14.09 18.34; H143 -0.43 12.02 18.07; H144 0.33 11.04 19.33; H145 -0.42 12.60 19.73; H146 2.13 14.64 18.21; H147 0.58 14.64 19.07; H148 0.63 14.13 17.39; C149 2.28 8.77 18.71; N150 2.25 10.01 17.97; C151 1.36 9.88 16.86; H152 1.28 8.52 19.12; H153 2.98 8.81 19.53; H154 2.57 7.92 18.06; H155 1.36 10.79 16.26; H156 0.33 9.65 17.16; H157 1.66 9.01 16.22; C158 5.06 14.21 17.78; N159 4.24 13.53 18.75; C160 4.18 14.31 19.97; H161 5.19 13.58 16.89; H162 6.05 14.44 18.20; H163 4.62 15.16 17.44; H164 5.17 14.38 20.45; H165 3.48 13.88 20.68; H166 3.85 15.35 19.76; C167 2.38 11.67 21.53; N168 3.31 11.23 20.51; C169 4.30 10.37 21.12; H170 1.67 12.38 21.13; H171 2.92 12.14 22.37; H172 1.83 10.81 21.95; H173 3.82 9.55 21.68; H174 4.95 9.93 20.37; H175 4.92 10.92 21.83; C176 6.38 11.28 18.60; N177 5.10 10.80 18.09; C178 5.27 9.41 17.67; H179 6.29 12.28 19.02; H180 6.78 10.61 19.38; H181 7.15 11.29 17.80; H182 6.17 9.28 17.06; H183 5.39 8.74 18.54; H184 4.41 9.07 17.10", "the saddle": "In115 3.77 12.59 14.45; O130 2.88 11.99 16.27; H138 1.97 12.50 16.56; Ta139 3.08 11.71 18.33; C140 -0.17 12.51 18.02; N141 1.20 12.93 17.75; C142 1.26 14.38 17.85; H143 -0.88 12.96 17.30; H144 -0.27 11.43 17.95; H145 -0.50 12.82 19.02; H146 2.22 14.75 17.49; H147 1.15 14.73 18.89; H148 0.46 14.85 17.27; C149 2.00 8.87 19.03; N150 1.99 9.96 18.08; C151 1.22 9.57 16.93; H152 0.99 8.62 19.38; H153 2.62 9.11 19.89; H154 2.41 7.95 18.57; H155 1.11 10.40 16.23; H156 0.20 9.23 17.21; H157 1.69 8.70 16.41; C158 5.06 14.01 17.76; N159 4.09 13.46 18.68; C160 3.88 14.40 19.77; H161 5.29 13.30 16.97; H162 6.00 14.27 18.29; H163 4.69 14.92 17.28; H164 4.80 14.52 20.37; H165 3.08 14.07 20.42; H166 3.63 15.40 19.38; C167 1.34 11.40 20.88; N168 2.64 11.59 20.28; C169 3.66 11.64 21.31; H170 0.59 11.18 20.11; H171 1.01 12.29 21.43; H172 1.35 10.56 21.59; H173 3.73 10.67 21.84; H174 4.64 11.86 20.88; H175 3.44 12.40 22.07; C176 6.15 11.13 18.74; N177 4.88 10.74 18.16; C178 5.00 9.35 17.71; H179 6.10 12.14 19.15; H180 6.45 10.44 19.54; H181 6.97 11.10 17.99; H182 5.90 9.19 17.10; H183 5.08 8.66 18.57; H184 4.14 9.05 17.11", "the path's end": "In115 3.74 12.59 14.49; O130 2.85 12.09 16.30; H138 1.24 13.17 16.85; Ta139 3.09 11.83 18.17; C140 -0.38 12.80 18.00; N141 1.00 13.26 17.84; C142 1.10 14.69 18.16; H143 -1.06 13.34 17.34; H144 -0.44 11.73 17.79; H145 -0.69 12.96 19.04; H146 2.08 15.06 17.85; H147 1.02 14.82 19.24; H148 0.32 15.26 17.67; C149 1.82 9.05 18.97; N150 1.91 10.11 17.99; C151 1.17 9.73 16.82; H152 0.78 8.84 19.27; H153 2.40 9.30 19.86; H154 2.23 8.11 18.56; H155 1.18 10.53 16.09; H156 0.12 9.47 17.04; H157 1.59 8.80 16.36; C158 5.06 14.13 17.70; N159 4.08 13.58 18.60; C160 3.96 14.45 19.75; H161 5.22 13.46 16.85; H162 6.04 14.27 18.21; H163 4.76 15.11 17.29; H164 4.89 14.47 20.35; H165 3.14 14.13 20.39; H166 3.78 15.49 19.44; C167 1.23 11.60 20.73; N168 2.55 11.73 20.15; C169 3.55 11.70 21.19; H170 0.50 11.36 19.96; H171 0.91 12.52 21.24; H172 1.20 10.80 21.48; H173 3.56 10.73 21.71; H174 4.55 11.88 20.79; H175 3.37 12.47 21.97; C176 6.10 11.17 18.78; N177 4.87 10.81 18.11; C178 4.94 9.40 17.72; H179 6.07 12.20 19.12; H180 6.30 10.53 19.65; H181 6.97 11.05 18.10; H182 5.87 9.18 17.18; H183 4.93 8.74 18.61; H184 4.10 9.12 17.08"}, "notes_on_the_results": {"doubts": ["One of the potential's lowest adsorbed complexes reacted as DFT relaxed it, by this step or another, so there may be a way with no barrier, or a deeper well before the saddle.", "This path's product lies 0.5 eV above the lowest that was found in r²SCAN+rVV10, so the rise to it is this path's alone, and the step's may be far lower."]}, "run_times": ["search for the step's paths with the learned potential PET-MAD and D3(BJ) (184 atoms): 7,899 s on 16 vCPUs (AMD EPYC).", "first guesses at the step's saddles with the learned potential PET-MAD and D3(BJ) (184 atoms): 1,348 s on 16 vCPUs (AMD EPYC).", "searches for saddles and their ends with a learned potential, and not DFT, 3 runs (184 atoms): 42 to 343 s each on one shared H100.", "turning groups about their bonds, with no energies: 4 s on 4 vCPUs (AMD EPYC).", "relaxations with a learned potential, and not DFT, 2 runs (174 to 184 atoms): 46 to 68 s each on one shared H100.", "checks of the proposed structures with the learned potential PET-MAD and D3(BJ), 2 runs (184 atoms): 125 to 1,274 s each on 8 vCPUs (AMD EPYC, Intel Xeon).", "r²SCAN+rVV10 relaxation in our DFT code, with the learned potential PET-MAD choosing the steps, 10 runs (138 to 184 atoms): 40 to 365 s each on 16 vCPUs (AMD EPYC, Intel Xeon).", "r²SCAN+rVV10 single point in our DFT code, with a search for lower electronic states, 13 runs (138 to 184 atoms): 127 to 504 s each on 16 vCPUs (AMD EPYC, Intel Xeon, Intel Xeon 6975P-C).", "r²SCAN+rVV10 relaxation of a molecule in our DFT code, with the learned potential PET-MAD choosing the steps (46 atoms): 52 s on 16 vCPUs (AMD EPYC).", "r²SCAN+rVV10 single point of a molecule in our DFT code, with a search for lower electronic states (46 atoms): 48 s on 16 vCPUs (AMD EPYC).", "r²SCAN+rVV10 search for saddles and their ends in our DFT code, with the learned potential PET-MAD choosing the steps (184 atoms): 7,598 s on 16 vCPUs (Intel Xeon).", "search for the lowest product with the learned potential PET-MAD and D3(BJ) (184 atoms): 999 s on 16 vCPUs (AMD EPYC).", "r²SCAN+rVV10 relaxation of a molecule in our DFT code, with the learned potential PET-MAD choosing the steps, 2 runs (10 atoms): 25 s each on 8 vCPUs (AMD EPYC).", "r²SCAN+rVV10 single point of a molecule in our DFT code, with a search for lower electronic states, 2 runs (10 atoms): 27 to 28 s each on 8 vCPUs (AMD EPYC).", "rev-vdW-DF2 single point in our DFT code, with a search for lower electronic states, 2 runs (138 to 174 atoms): 73 to 121 s each on 16 vCPUs (AMD EPYC, Intel Xeon).", "RPBE single point in our DFT code, with a search for lower electronic states, 2 runs (138 to 174 atoms): 94 to 128 s each on 16 vCPUs (AMD EPYC, Intel Xeon).", "HSE06-D3(BJ) single point in our DFT code, with a search for lower electronic states (174 atoms): 25 s on one H100.", "rev-vdW-DF2 single point of a molecule in our DFT code, with a search for lower electronic states (46 atoms): 31 s on 16 vCPUs (AMD EPYC).", "RPBE single point of a molecule in our DFT code, with a search for lower electronic states (46 atoms): 21 s on 16 vCPUs (AMD EPYC).", "HSE06-D3(BJ) single point of a molecule in our DFT code, with a search for lower electronic states (46 atoms): 11 s on one H200.", "rev-vdW-DF2 single point of a molecule in our DFT code, with a search for lower electronic states (10 atoms): 12 s on 8 vCPUs (AMD EPYC).", "RPBE single point of a molecule in our DFT code, with a search for lower electronic states (10 atoms): 9 s on 8 vCPUs (AMD EPYC).", "HSE06-D3(BJ) single point of a molecule in our DFT code, with a search for lower electronic states (10 atoms): 18 s on 8 vCPUs (AMD EPYC).", "HSE06-D3(BJ) single point in our DFT code, with a search for lower electronic states (138 atoms): 16 s on one H200.", "rev-vdW-DF2 single points on 4 structures in our DFT code, with a search for lower electronic states (184 atoms): 2,102 s on 16 vCPUs (Intel Xeon).", "RPBE single points on 4 structures in our DFT code, with a search for lower electronic states (184 atoms): 650 s on 16 vCPUs (AMD EPYC).", "HSE06-D3(BJ) single points on 4 structures in our DFT code, with a search for lower electronic states (184 atoms): 101 s on one H100.", "r²SCAN+rVV10 force constants by finite differences in our DFT code, 6 runs (46 to 184 atoms): 266 to 2,646 s each on 16 vCPUs (AMD EPYC, Intel Xeon).", "r²SCAN+rVV10 force constants by finite differences in our DFT code (10 atoms): 160 s on 8 vCPUs (AMD EPYC)."]}